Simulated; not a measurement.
{"formula": "TlSe", "space_group": "I4/mcm", "property": "the gap in a hybrid made for molecules, with unscreened exchange at long range", "method": {"name": "a long-range corrected hybrid, starting from the crystal as relaxed in r²SCAN+rVV10", "program": "dft", "settings": {"hybrid": "LC-wPBE"}, "run_in": "LC-ωPBE", "as_run": ["The DFT code calculated the crystal as relaxed in r²SCAN+rVV10, with no atom moved, in LC-ωPBE, which has no exact exchange at short range and 100% at long range, on PBE."], "in_general": "CAM-B3LYP (Yanai et al., 2004) and LC-ωPBE (Vydrov and Scuseria, 2006) lack a crystal's screening. Spin–orbit coupling and zero-point motion are left out. Allowing for those, in our tests CAM-B3LYP's gaps were 1 to 3 eV too wide in semiconductors and main-group oxides, and LC-ωPBE's 4 to 5, reaching 5 and 7 with partly filled d shells. CAM-B3LYP was within about 1 eV in alkali halides and alkaline-earth fluorides. The DFT code gives the levels and the moments. Our own scripts find the band edges, taking levels between the k-mesh's points from a like hybrid of shorter range.", "caveats": ["Spin–orbit coupling, which is left out, may narrow this gap. In our tests on 202 insulators with thallium, pooled over methods from PBE and r²SCAN to hybrids and G₀W₀, it took 0.15 eV off the gap in the median, and up to 1.0."]}, "notes": ["The DFT code calculated the crystal as relaxed in r²SCAN+rVV10, with no atom moved, in LC-ωPBE, which has no exact exchange at short range and 100% at long range, on PBE."], "values": {"band_gap_by_LC-ωPBE_in_eV": 4.54}, "structure": {"cell": {"a": 8.023, "c": 7.027}, "sites": [["Tl", "4a", 0, 0, 0.25], ["Tl", "4b", 0, 0.5, 0.25], ["Se", "8h", 0.1802, 0.6802, 0]], "relaxed_in": "r²SCAN+rVV10", "starting_structure": "a measured one from the Crystallography Open Database"}, "notes_on_the_results": {"notes": ["Band gap (LC-ωPBE): 4.54 eV, indirect, from the zone-boundary point k = (1, 0, 0) to a point near k = (0.5, 0.5, 0.26). The least direct gap is 5.07 eV, at a point near k = (0, 0, 0.86). Spin–orbit coupling, which is left out, may narrow this gap. In our tests on 202 insulators with thallium, pooled over methods from PBE and r²SCAN to hybrids and G₀W₀, it took 0.15 eV off the gap in the median, and up to 1.0. r²SCAN+rVV10's own gap is 0.14 eV, and its least direct gap is 0.81 eV. Here k is in the reciprocal axes of the conventional cell."]}, "run_times": {"this_calculation": ["LC-ωPBE single point (8 atoms, 4×4×4 k-mesh): 48 s on 16 vCPUs (AMD EPYC).", "The DFT code, double-range-separated hybrid single point with band energies (8 atoms, 4×4×4 k-mesh, bands at 3 k-points): 83 s on 16 vCPUs (AMD EPYC).", "Together these used 35 vCPU-minutes."]}}